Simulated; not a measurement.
{"formula": "C2H3MnN9O", "space_group": "P2_1/c", "property": "magnetic ground state among collinear orders", "method": {"name": "r²SCAN+rVV10", "program": "dft", "known_error": "On insulators without a U in our tests, it told rightly whether a magnet has a net moment or is an antiferromagnet in 124 of 135, missed measured ordered moments by 0.4 μB on average, and gave an order to 9 of 22 that really have none. Its competing phases and elements may have used any of our builds. Put on one zero, their energies agreed within 0.13 meV per atom in nine of ten, but about one magnetic run in fifty ended in another state."}, "notes": ["The moments are spins alone, and a site's is that within a sphere whose radius is about 0.4 of its atom's shortest bond.", "Without a U, the gap in r²SCAN+rVV10 of a compound with moments on an open d shell can be several times too narrow."], "caution": "Some of these results are doubtful; see the notes after them.", "structure": {"cell": {"a": 6.246, "b": 9.622, "c": 11.51, "beta": 115.73}, "sites": [["Mn", "4e", 0.1645, 0.1639, 0.1299], ["C", "4e", 0.1598, 0.5576, 0.9373], ["C", "4e", 0.3157, 0.725, 0.1092], ["O", "4e", 0.3335, 0.1828, 0.0006], ["N", "4e", 0.0113, 0.1334, 0.6532], ["N", "4e", 0.028, 0.0621, 0.2664], ["N", "4e", 0.0886, 0.0543, 0.7601], ["N", "4e", 0.1805, 0.6653, 0.5505], ["N", "4e", 0.1874, 0.0643, 0.3907], ["N", "4e", 0.2907, 0.5937, 0.0626], ["N", "4e", 0.272, 0.5615, 0.6366], ["N", "4e", 0.4484, 0.6064, 0.7396], ["N", "4e", 0.4855, 0.7412, 0.7258], ["H", "4e", 0.264, 0.1231, 0.9235], ["H", "4e", 0.3008, 0.2223, 0.4632], ["H", "4e", 0.3933, 0.5178, 0.1253]], "relaxed_in": "r²SCAN+rVV10", "starting_structure": "a measured one from the Crystallography Open Database"}, "values": {"magnetic_order": "antiferromagnetic", "kind_of_order_is_decided_in_this_method": true, "net_moment_μB_per_formula_unit": 0.0, "site_moments_μB": {"Mn": [4.2, -4.2]}, "list_of_orders": [{"order": "the ground state's order (spins opposed in none of the Mn–Mn pairs at 4.22 Å, all at 5.99 Å and all at 6.19 Å)", "energy_meV_per_magnetic_atom": -4.6}, {"order": "spins opposed in all of the Mn–Mn pairs at 4.22 Å, none at 5.99 Å and all at 6.19 Å", "energy_meV_per_magnetic_atom": -3.7}, {"order": "spins opposed in all of the Mn–Mn pairs at 4.22 Å, none at 5.99 Å and none at 6.19 Å", "energy_meV_per_magnetic_atom": -3.6}, {"order": "spins opposed in none of the Mn–Mn pairs at 4.22 Å, all at 5.99 Å and none at 6.19 Å", "energy_meV_per_magnetic_atom": -2.5}, {"order": "parallel spins", "energy_meV_per_magnetic_atom": 0}]}, "ground_state": {"method": "r²SCAN+rVV10", "program": "dft", "energy_above_hull_meV_per_atom": 230}, "notes_on_the_results": {"notes": ["By their coarse meshes of k-points, the list's energies can be several meV off.", "Its volume ends 5% smaller than in the measured structure from which it began.", "Spins are parallel out to 4.22 Å, and opposed in all of the Mn–Mn pairs at 5.99 Å and in all at 6.19 Å. The spins form alternating (1 0 −1) layers, 3.1 Å apart.", "This is the lowest state found from 13 collinear starts. The list's distances and energies, per Mn, are from rougher runs with fewer k-points, on the structure relaxed from parallel spins. With the full k-points, and relaxed only where that promised a gain, this state lies 4.6 meV per Mn below parallel spins. Relaxing this order promised next to no gain, so its structure is the one to which the parallel start relaxed. The list leaves out further states, from −2.4 up."]}}